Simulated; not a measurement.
{"subject": "A step of wet etching: the Si–Ge bond of SiH₃–GeH₃, attacked in water by H₂O₂ with HF, as an oxidant, with 3 further water molecules", "context": "The cluster is a free molecule that stands for one site of SiGe, with no lattice to hold it. The etchant is met in mixtures of HF and H₂O₂. Clusters and etchants are crossed systematically, so this needn't be a workable etch, and one step's rate isn't a film's etch rate.", "cluster_smiles": "[SiH3:1][GeH3:2]", "etchant_smiles": "[OH:3][OH:4].F", "numbered_atoms": "1 is the centre, 2 leaves it, and 3 or an atom like it attacks, and parts from 4. Protons on N, O, S and halogens are free to move, so the names are of the starting forms.", "total_charge": 0, "method": {"search": "A learned potential (OrbMol-v2), with a correction for the solvent that we fitted to DFT, searched at random for the complexes, intermediates and saddles, with protons passing directly or by way of the other molecules. It kept only paths on which the named etchant breaks the named bond, though a water may bind the centre too, and which leave the cluster's other bonds whole. So an attack by another of the molecules, on another bond or on a capping group may be faster. Most of that search ran on a quicker network that we taught to copy the potential, which then refined the lowest. All structures are closed shells, so no path by way of radicals, or of the solid's own electrons and holes, was searched.", "structures_and_vibrations": "B3LYP-D4 in PySCF, in a C-PCM continuum of water with SMD's radii (but at least 2 Å for metals), then converged the lowest candidates, followed each saddle downhill to both its ends by relaxations in short steps, and gave the vibrations, by differences of its forces. Its basis is def2-SVP on H to F, and def2-TZVP on heavier atoms without the main groups' f functions, with diffuse functions on N, chalcogens and halogens. Every structure, vibration and energy here is from DFT or beyond. ", "energies": "Final energies are single points by PySCF, in the def2-TZVPD basis with density fitting, in SMD's continuum of water at 25 °C, with SMD18's radii for Br and I and at least 2 Å for each metal. Elements past Kr have def2's scalar-relativistic core potentials, and there is no other relativity, no spin–orbit coupling and no counterpoise correction. The second continuum is C-PCM, with 1.2 times the van der Waals radii (1.32 Å for H, and at least 2.4 Å for metals) and no surface tensions. The values in a vacuum are on the same structures. There most ions with two or more negative charges don't bind their last electrons, which only the basis holds in. CCSD(T) is a composite estimate of its basis limit in a vacuum, with ωB97M-V's solvation energy added: Hartree–Fock in quadruple zeta, MP2's correlation extrapolated from triple and quadruple zeta (both by PySCF), and Psi4's DLPNO-CCSD(T) less its local MP2 in triple zeta, with its normal cut-offs, but for a tight one on pairs and looser ones on triples. The bases are jun-cc-pV(n+d)Z for H, B to F and Al to Cl, cc-pwCVnZ for the d block, and aug-cc-pwCVnZ less its highest diffuse shell for the heavier p block, with core potentials from Cu on. The d block's outer cores and the heavier p block's d shells are correlated, and other cores are frozen. On 14 small reactions of ours, the local approximation was 0.014 eV (0.6% of their mean size) from canonical CCSD(T) on average, and at most 0.04 eV (3%), and bound every complex a little too weakly.", "charges_and_bond_orders": "Charges, Wiberg's bond orders (both in intrinsic atomic orbitals) and frontier levels are ωB97M-V's in SMD. Atoms are numbered by their lines in that point's own structure, and angles are in degrees.", "free_energies": "A free energy adds to each method's energy the zero-point and thermal terms of a rigid rotor and harmonic oscillator, with Grimme's free-rotor entropy for soft modes, at 1 mol/L. Each state is the lowest arrangement that was found for it, with no symmetry number or entropy of conformers, so values are for one bond. Changes of conformer and of hydrogen bonds, the moves of protons away from an intermediate's centre or within the reactants' and products' complexes, and a metal's uptake of water are all taken to be fast.", "barriers_and_rates": "The barrier is the largest rise in free energy along the path, from the separate reactants, their complex, or any intermediate that is reached before that rise's top. B3LYP-D4, with estimated thermal terms, judges which minima off the path are so reached. But where such a minimum seemed deep enough to raise the barrier, and its way in lay within about 30 kJ/mol of that top, ωB97M-V at 25 °C settles it for all methods. Every method's barrier is along the path that is lowest by ωB97M-V, which needn't be its own lowest. Rates are Eyring's, with no tunnelling or recrossing. The continuum is that of pure water at 25 °C at every temperature, which is a rough stand-in for a hot or concentrated bath, and its own entropy is counted in the energy. Bringing molecules together costs a gas's entropy here, so a barrier from the separate reactants probably grows too fast with temperature, by roughly 15 kJ/mol in 100 K, and these rates give no reliable activation energy."}, "known_errors": "These calculations missed their check against measurements, in every method. On 31 measured rates of molecules in water, ωB97M-V's barriers are 13 kJ/mol (17%) off on average, which is over a hundredfold in rate. It orders 49 of 53 clearly different pairs of molecules' rates rightly, but its differences are about as far off as the measured ones are large. Against 19 etch rates of Si, Ge and their compounds, each taken as one site's barrier, it's 27 kJ/mol (30%) off, and orders only 16 of 21 clear pairs rightly, so it doesn't predict selectivities. Its 22 activation energies are 30 kJ/mol (51%) too low on average. No molecule tested an oxidation, fluoride's attack on Si, or any bond of Si or Ge but Si–O, and nothing tested HfO₂, ZrO₂, a low-k film or any III–V compound but AlN. For bonds of Ge, ωB97M-V rightly makes SiGe slower than Si in TMAH, but with a barrier 40 kJ/mol (46%) too high. That of Ge in H₂O₂ is 57 (83%) too high, which wrongly makes it slower than Si there, though it really etches far faster. In our oxidations by peroxides, ωB97M-V is on average 14 kJ/mol (about 12% of the barrier) above CCSD(T) at 100 highest saddles whose O–O is over 1.7 Å, by up to 49, but on average level with it at 292 shorter ones. So a barrier with a long O–O is probably too high, and its choice between two mechanisms with unlike O–O lengths is unreliable. The products' complex is the lowest oxidised form that was found, which may lie further steps beyond the last saddle. In our own tests, three new searches in place of the one, with an earlier and less thorough way of following them up, moved 102 barriers by 4 kJ/mol (6%) on average, 13 of them by over 10, and by at most 26. Converging and vibrating the structures again in a triple-zeta basis on every atom moved 21 smaller cases' barriers by 1.2 kJ/mol (1.4%) on average, and by at most 4. The forces leave out the grid's response. Adding it, on a finer grid, moved 34 structures' free energies by 0.3 kJ/mol on average (0.4% of a typical barrier), and by at most 3.", "separate_reactants": {"about": "The zero of every level is the cluster alone at 1 mol/L, and the etchant together with its waters at 1 mol/L, each in the continuum. That leaves out the coming together of HF and H₂O₂ from a dilute bath, whose free energy is +10 kJ/mol by ωB97M-V at 1 mol/L, from three waters round each.", "cluster": {"centre": "Si1", "centre's_charge": 0.43, "centre's_neighbours": [{"atoms": "Si1–Ge2", "group": "GeH₃, which leaves", "length_ang": 2.39, "bond_order": 1.01, "charge": 0.23}, {"atoms": "Si1–H3", "group": "H", "length_ang": 1.486, "bond_order": 0.96, "charge": -0.13, "angle_from_the_leaving_atom": 110}, {"atoms": "Si1–H4", "group": "H", "length_ang": 1.486, "bond_order": 0.96, "charge": -0.13, "angle_from_the_leaving_atom": 110}, {"atoms": "Si1–H5", "group": "H", "length_ang": 1.486, "bond_order": 0.96, "charge": -0.13, "angle_from_the_leaving_atom": 110}], "highest_filled_eV": -10.049, "lowest_empty_eV": 1.314}, "etchant_with_its_waters": {"molecules": "H₂O₂ + HF + 3 H₂O", "highest_filled_eV": -10.851}}, "mechanism": "oxidation in several steps", "lowest_path_found": [{"point": "the reactants' complex", "molecules": "GeSiH₆ + H₂O₂ + HF + 3 H₂O", "free_energy_at_25_C_kJ_per_mol": {"ωB97M-V": 23.8, "PBE0-D3(BJ)": 22.9, "r²SCAN-D4": 24.9, "LC-ωPBE-D3(BJ)": 20.7, "ωB97M-V in C-PCM": 34.2}, "energy_without_thermal_terms_by_ωB97M-V_kJ_per_mol": -14.8, "centre": "Si1", "centre's_charge": 0.42, "centre's_neighbours": [{"atoms": "Si1–Ge2", "group": "GeH₃, which leaves", "length_ang": 2.389, "bond_order": 1.01, "charge": 0.22}, {"atoms": "Si1–H9", "group": "H", "length_ang": 1.482, "bond_order": 0.96, "charge": -0.13, "angle_from_the_leaving_atom": 111}, {"atoms": "Si1–H10", "group": "H", "length_ang": 1.486, "bond_order": 0.96, "charge": -0.13, "angle_from_the_leaving_atom": 110}, {"atoms": "Si1–H11", "group": "H", "length_ang": 1.487, "bond_order": 0.96, "charge": -0.13, "angle_from_the_leaving_atom": 110}]}, {"point": "saddle 1", "what": "Between the two ends of its descents, Si1–O4 forms, H17 moves from O6 to F5, H19 moves from O4 to O6, H21 moves from F5 to O7 and H22 moves from O7 to O8.", "unstable_mode_per_cm": "468i", "that_mode_mostly_changes": ["O7–H22", "O8–H22"], "free_energy_at_25_C_kJ_per_mol": {"ωB97M-V": 102.7, "PBE0-D3(BJ)": 91.5, "r²SCAN-D4": 82.6, "LC-ωPBE-D3(BJ)": 102.5, "ωB97M-V in C-PCM": 109.5}, "energy_without_thermal_terms_by_ωB97M-V_kJ_per_mol": 68.0, "note": "By ωB97M-V, with the thermal terms, it lies under a neighbouring minimum, and so is no barrier from that side.", "centre": "Si1", "centre's_charge": 0.66, "centre's_neighbours": [{"atoms": "Si1–Ge2", "group": "GeH₃, which leaves", "length_ang": 2.513, "bond_order": 0.79, "charge": 0.03}, {"atoms": "Si1–O4", "group": "O(O)", "length_ang": 1.943, "bond_order": 0.34, "charge": -0.52, "hydrogen_bonds_accepted": 1, "angle_from_the_leaving_atom": 174}, {"atoms": "Si1–H9", "group": "H", "length_ang": 1.489, "bond_order": 0.91, "charge": -0.18, "angle_from_the_leaving_atom": 94}, {"atoms": "Si1–H10", "group": "H", "length_ang": 1.494, "bond_order": 0.88, "charge": -0.18, "angle_from_the_leaving_atom": 93}, {"atoms": "Si1–H11", "group": "H", "length_ang": 1.489, "bond_order": 0.9, "charge": -0.19, "angle_from_the_leaving_atom": 93}], "other_changing_bonds": [{"atoms": "O4–H19", "length_ang": 1.525, "bond_order": 0.19}, {"atoms": "F5–H17", "length_ang": 1.124, "bond_order": 0.42}, {"atoms": "F5–H21", "length_ang": 1.565, "bond_order": 0.14}, {"atoms": "O6–H17", "length_ang": 1.226, "bond_order": 0.4}, {"atoms": "O6–H19", "length_ang": 1.032, "bond_order": 0.65}, {"atoms": "O7–H22", "length_ang": 1.223, "bond_order": 0.41}, {"atoms": "O8–H22", "length_ang": 1.195, "bond_order": 0.43}]}, {"point": "intermediate 1", "what": "an adduct", "molecules": "GeSiH₇O₂⁻ + HF + H₃O⁺ + 2 H₂O", "free_energy_at_25_C_kJ_per_mol": {"ωB97M-V": 106.6, "PBE0-D3(BJ)": 98.1, "r²SCAN-D4": 90.7, "LC-ωPBE-D3(BJ)": 109.1, "ωB97M-V in C-PCM": 114.5}, "energy_without_thermal_terms_by_ωB97M-V_kJ_per_mol": 64.5, "centre": "Si1", "centre's_charge": 0.67, "centre's_neighbours": [{"atoms": "Si1–Ge2", "group": "GeH₃, which leaves", "length_ang": 2.515, "bond_order": 0.78, "charge": 0.03}, {"atoms": "Si1–O4", "group": "O(O)", "length_ang": 1.934, "bond_order": 0.35, "charge": -0.53, "hydrogen_bonds_accepted": 1, "angle_from_the_leaving_atom": 174}, {"atoms": "Si1–H9", "group": "H", "length_ang": 1.489, "bond_order": 0.91, "charge": -0.18, "angle_from_the_leaving_atom": 93}, {"atoms": "Si1–H10", "group": "H", "length_ang": 1.494, "bond_order": 0.88, "charge": -0.18, "angle_from_the_leaving_atom": 93}, {"atoms": "Si1–H11", "group": "H", "length_ang": 1.489, "bond_order": 0.9, "charge": -0.19, "angle_from_the_leaving_atom": 93}]}, {"point": "saddle 2", "what": "Between the two ends of its descents, Ge2–O3 forms, Si1–Ge2 breaks, O3–O4 breaks, H17 moves from F5 to O4 and H23 moves from O8 to F5.", "unstable_mode_per_cm": "526i", "that_mode_mostly_changes": ["O3–O4", "O4–H17", "Ge2–O3", "F5–H17"], "free_energy_at_25_C_kJ_per_mol": {"ωB97M-V": 130.7, "PBE0-D3(BJ)": 116.1, "r²SCAN-D4": 88.7, "LC-ωPBE-D3(BJ)": 147.6, "ωB97M-V in C-PCM": 138.8}, "energy_without_thermal_terms_by_ωB97M-V_kJ_per_mol": 86.8, "centre": "Si1", "centre's_charge": 0.66, "centre's_neighbours": [{"atoms": "Si1–Ge2", "group": "GeH₃, which leaves", "length_ang": 2.495, "bond_order": 0.75, "charge": 0.16}, {"atoms": "Si1–O3", "group": "O(O)", "length_ang": 1.828, "bond_order": 0.43, "charge": -0.55, "hydrogen_bonds_accepted": 1, "angle_from_the_leaving_atom": 74}, {"atoms": "Si1–H9", "group": "H", "length_ang": 1.541, "bond_order": 0.79, "charge": -0.25, "angle_from_the_leaving_atom": 85}, {"atoms": "Si1–H10", "group": "H", "length_ang": 1.494, "bond_order": 0.91, "charge": -0.19, "angle_from_the_leaving_atom": 122}, {"atoms": "Si1–H11", "group": "H", "length_ang": 1.497, "bond_order": 0.91, "charge": -0.19, "angle_from_the_leaving_atom": 125}], "other_changing_bonds": [{"atoms": "Ge2–O3", "length_ang": 2.655, "bond_order": 0.15}, {"atoms": "O3–O4", "length_ang": 1.609, "bond_order": 0.81}, {"atoms": "O4–H17", "length_ang": 1.305, "bond_order": 0.33}, {"atoms": "F5–H17", "length_ang": 1.069, "bond_order": 0.49}]}, {"point": "the products' complex", "molecules": "GeSiH₆O + HF + 4 H₂O", "free_energy_at_25_C_kJ_per_mol": {"ωB97M-V": -410.6, "PBE0-D3(BJ)": -395.1, "r²SCAN-D4": -402.1, "LC-ωPBE-D3(BJ)": -408.1, "ωB97M-V in C-PCM": -402.6}, "energy_without_thermal_terms_by_ωB97M-V_kJ_per_mol": -459.3, "centre": "Si1", "centre's_charge": 1.01, "centre's_neighbours": [{"atoms": "Si1–Ge2", "group": "GeH₃(O), which leaves", "length_ang": 3.189, "bond_order": 0, "charge": 0.82}, {"atoms": "Si1–O3", "group": "O(Ge)", "length_ang": 1.651, "bond_order": 0.75, "charge": -0.96, "hydrogen_bonds_accepted": 1}, {"atoms": "Si1–H9", "group": "H", "length_ang": 1.486, "bond_order": 0.9, "charge": -0.19}, {"atoms": "Si1–H10", "group": "H", "length_ang": 1.485, "bond_order": 0.91, "charge": -0.18}, {"atoms": "Si1–H11", "group": "H", "length_ang": 1.481, "bond_order": 0.93, "charge": -0.17}]}], "barrier": {"at_25_C_kJ_per_mol": {"ωB97M-V": 130.7, "PBE0-D3(BJ)": 116.1, "r²SCAN-D4": 90.7, "LC-ωPBE-D3(BJ)": 147.6, "ωB97M-V in C-PCM": 138.8}, "range_over_the_methods_kJ_per_mol": 56.9, "that_range_as_percent_of_ωB97M-V's_barrier": 44, "by_ωB97M-V_it_runs": "from the separate reactants to saddle 2", "its_parts_by_ωB97M-V_kJ_per_mol": {"energy_in_a_vacuum": 118.5, "the_continuum": -31.8, "zero_point_energy": -3.7, "thermal_enthalpy": 0.1, "minus_T_times_entropy": 47.5}, "the_same_rise_by_the_structures'_B3LYP-D4_kJ_per_mol": 124.0}, "rates": [{"celsius": 25, "barrier_by_ωB97M-V_kJ_per_mol": 130.7, "log10_of_the_rate_per_second_with_1_mol_per_L_of_etchant_with_its_parts_together": {"ωB97M-V": -10.1, "PBE0-D3(BJ)": -7.6, "r²SCAN-D4": -3.1, "LC-ωPBE-D3(BJ)": -13.1, "ωB97M-V in C-PCM": -11.5}}, {"celsius": 80, "barrier_by_ωB97M-V_kJ_per_mol": 140.0, "log10_of_the_rate_per_second_with_1_mol_per_L_of_etchant_with_its_parts_together": {"ωB97M-V": -7.8, "PBE0-D3(BJ)": -5.7, "r²SCAN-D4": -1.9, "LC-ωPBE-D3(BJ)": -10.4, "ωB97M-V in C-PCM": -9.0}}], "another_path": {"mechanism": "oxidation in one step", "points": ["the reactants' complex", {"point": "saddle 3", "what": "Between the two ends of its descents, Si1–O3 forms, Ge2–O3 forms, Si1–Ge2 breaks, O3–O4 breaks, H17 moves from F5 to O4, H18 moves from O6 to O8, H19 moves from O3 to O6 and H23 moves from O8 to F5.", "unstable_mode_per_cm": "565i", "that_mode_mostly_changes": ["O3–O4", "O4–H17", "Ge2–O3"], "free_energy_at_25_C_kJ_per_mol": {"ωB97M-V": 135.0, "PBE0-D3(BJ)": 119.3, "r²SCAN-D4": 87.0, "LC-ωPBE-D3(BJ)": 155.2, "ωB97M-V in C-PCM": 142.0}, "energy_without_thermal_terms_by_ωB97M-V_kJ_per_mol": 88.0, "centre": "Si1", "centre's_charge": 0.67, "centre's_neighbours": [{"atoms": "Si1–Ge2", "group": "GeH₃, which leaves", "length_ang": 2.509, "bond_order": 0.72, "charge": 0.17}, {"atoms": "Si1–O3", "group": "O(O)", "length_ang": 1.824, "bond_order": 0.44, "charge": -0.55, "hydrogen_bonds_accepted": 1, "angle_from_the_leaving_atom": 73}, {"atoms": "Si1–H9", "group": "H", "length_ang": 1.493, "bond_order": 0.91, "charge": -0.18, "angle_from_the_leaving_atom": 122}, {"atoms": "Si1–H10", "group": "H", "length_ang": 1.538, "bond_order": 0.8, "charge": -0.25, "angle_from_the_leaving_atom": 85}, {"atoms": "Si1–H11", "group": "H", "length_ang": 1.495, "bond_order": 0.91, "charge": -0.19, "angle_from_the_leaving_atom": 124}], "other_changing_bonds": [{"atoms": "Ge2–O3", "length_ang": 2.638, "bond_order": 0.17}, {"atoms": "O3–O4", "length_ang": 1.638, "bond_order": 0.78}, {"atoms": "O3–H19", "length_ang": 1.56, "bond_order": 0.17}, {"atoms": "O4–H17", "length_ang": 1.332, "bond_order": 0.31}, {"atoms": "F5–H17", "length_ang": 1.053, "bond_order": 0.51}, {"atoms": "O6–H18", "length_ang": 1.038, "bond_order": 0.63}, {"atoms": "O6–H19", "length_ang": 1.029, "bond_order": 0.66}, {"atoms": "O8–H18", "length_ang": 1.507, "bond_order": 0.2}]}, "the products' complex"], "barrier_at_25_C_kJ_per_mol": {"ωB97M-V": 135.0, "PBE0-D3(BJ)": 119.3, "r²SCAN-D4": 87.0, "LC-ωPBE-D3(BJ)": 155.2, "ωB97M-V in C-PCM": 142.0}}, "net_reaction": {"about": "That bond's reaction with the neutral reagent, between separate molecules in the continuum with no explicit water, each at 1 mol/L but for water, which is pure. The path's own products may differ from these, as by taking up water. Against eight measured equilibria, ωB97M-V's net reactions are 28 kJ/mol (109%) too favourable for the four in which HF replaces a borate's OH, and 6 (47%) off on average for the rest.", "smiles": "OO + [SiH3][GeH3] >> O + [SiH3][O][GeH3]", "free_energy_at_25_C_kJ_per_mol": {"ωB97M-V": -427.3, "PBE0-D3(BJ)": -405.8, "r²SCAN-D4": -416.5, "LC-ωPBE-D3(BJ)": -420.4, "CCSD(T)": -434.1, "ωB97M-V in C-PCM": -424.4}, "energy_without_thermal_terms_by_ωB97M-V_kJ_per_mol": -441.3}, "starts_in_the_search": 7604, "series": ["Si–GeH₃, with H or GeH₃ on the centre, in which what changes is the number of GeH₃ groups on the centre", "Si–GeH₃, with H or OH on the centre, in which what changes is the number of OH groups on the centre", "Si–GeH₃, with H or F on the centre, in which what changes is the number of F groups on the centre", "MH₃–M′H₃, in which what changes is the elements M and M′", "SiH₃–GeH₃ with each etchant"], "structures_ang": {"the separate cluster": ["Si -0.064 -1.006 -0.659", "Ge 0.063 0.990 0.649", "H -1.444 -1.201 -1.174", "H 0.865 -0.924 -1.816", "H 0.305 -2.189 0.162", "H -0.323 2.220 -0.197", "H 1.495 1.201 1.182", "H -0.896 0.911 1.854"], "the reactants' complex": ["Si -0.318 0.705 2.396", "Ge -2.194 0.646 0.917", "O 2.103 2.155 -1.449", "O 0.794 2.233 -0.846", "F 2.985 -0.150 -0.362", "O 1.209 -1.536 -1.118", "O -0.167 -2.863 0.799", "O -0.439 0.280 -2.336", "H 0.915 0.232 1.723", "H -0.098 2.091 2.884", "H -0.579 -0.169 3.570", "H -3.503 0.842 1.710", "H -2.108 1.763 -0.142", "H -2.286 -0.707 0.180", "H -1.043 -2.454 0.893", "H 0.271 1.591 -1.389", "H 2.497 1.361 -1.012", "H 2.192 -0.786 -0.670", "H 0.560 -0.939 -1.565", "H 0.222 -2.818 1.687", "H 0.717 -1.992 -0.384", "H -1.393 0.172 -2.186", "H -0.335 0.344 -3.299"], "saddle 1": ["Si 1.267 -1.170 -0.412", "Ge 3.675 -0.714 -0.968", "O -0.984 -1.609 1.226", "O -0.632 -1.509 -0.181", "F -1.289 2.201 -1.424", "O -2.283 0.074 -1.322", "O -0.496 2.375 1.008", "O -1.864 0.700 2.088", "H 1.564 -2.473 0.243", "H 0.833 -1.096 -1.840", "H 1.165 0.016 0.482", "H 4.393 -1.754 -1.898", "H 3.969 0.636 -1.710", "H 4.660 -0.635 0.250", "H -2.792 0.833 1.829", "H -1.584 -2.376 1.246", "H -1.776 1.189 -1.381", "H -3.088 0.120 -0.781", "H -1.634 -0.565 -0.836", "H 0.427 2.069 1.046", "H -0.750 2.370 0.036", "H -1.190 1.528 1.553", "H -1.591 -0.210 1.746"], "intermediate 1": ["Si 1.275 -1.170 -0.389", "Ge 3.681 -0.727 -0.975", "O -0.954 -1.587 1.270", "O -0.615 -1.494 -0.142", "F -1.336 2.244 -1.492", "O -2.316 0.081 -1.321", "O -0.460 2.396 1.020", "O -1.893 0.657 2.050", "H 1.581 -2.468 0.272", "H 0.830 -1.105 -1.814", "H 1.194 0.023 0.499", "H 4.387 -1.772 -1.908", "H 3.974 0.620 -1.726", "H 4.681 -0.645 0.231", "H -2.804 0.780 1.729", "H -1.560 -2.349 1.301", "H -1.782 1.289 -1.421", "H -3.117 0.122 -0.775", "H -1.670 -0.534 -0.834", "H 0.455 2.066 1.034", "H -0.711 2.424 0.063", "H -1.273 1.415 1.600", "H -1.568 -0.265 1.727"], "saddle 2": ["Si 0.824 -1.735 2.042", "Ge -1.544 -1.333 1.368", "O 0.869 -0.360 0.837", "O 2.313 0.305 0.595", "F 1.791 2.412 -0.366", "O 0.272 -0.752 -1.791", "O -2.292 2.260 -1.129", "O 0.022 1.735 -2.122", "H 0.247 -2.865 2.917", "H 1.466 -0.955 3.142", "H 1.801 -2.580 1.286", "H -2.088 -2.684 0.829", "H -2.049 -0.247 0.384", "H -2.289 -1.076 2.706", "H -3.006 2.266 -1.789", "H 2.685 -0.271 -0.100", "H 2.034 1.463 0.063", "H 0.125 0.696 -2.066", "H 0.493 -0.733 -0.822", "H -2.513 1.527 -0.527", "H 1.051 -1.127 -2.233", "H -0.907 1.961 -1.752", "H 0.697 2.095 -1.472"], "the products' complex": ["Si 1.488 0.865 -1.725", "Ge -0.654 2.629 -0.152", "O 0.691 1.400 -0.382", "O -0.760 -2.340 -0.958", "F -1.172 -0.236 2.766", "O 1.411 -2.480 0.682", "O 1.021 -0.111 1.857", "O -2.519 -0.775 0.452", "H 0.570 0.106 -2.613", "H 2.050 2.010 -2.487", "H 2.582 -0.023 -1.268", "H -1.879 2.071 -0.892", "H -0.139 3.939 -0.763", "H -0.833 2.685 1.366", "H 0.948 0.490 1.074", "H -0.567 -1.891 -1.796", "H -2.086 -0.544 1.304", "H 0.661 -2.458 0.032", "H 2.216 -2.481 0.142", "H 1.225 -1.007 1.460", "H -0.185 -0.179 2.376", "H -1.397 -1.745 -0.488", "H -2.673 0.076 0.013"], "saddle 3": ["Si -0.402 1.140 -2.231", "Ge 1.656 -0.276 -2.466", "O 0.216 0.818 -0.546", "O -0.580 1.580 0.667", "F 0.997 1.448 2.452", "O -0.063 -1.492 0.553", "O -2.402 -0.517 1.234", "O 1.480 -1.202 2.549", "H -0.334 2.625 -2.098", "H -0.448 1.075 -3.767", "H -1.773 0.601 -1.978", "H 1.243 -1.456 -3.386", "H 2.620 0.612 -3.296", "H 2.493 -0.883 -1.314", "H -1.000 -1.327 0.878", "H -1.315 0.948 0.853", "H 0.296 1.503 1.668", "H 0.555 -1.456 1.386", "H 0.139 -0.631 0.027", "H -3.158 -0.689 0.648", "H -2.748 -0.601 2.137", "H 1.147 -1.592 3.373", "H 1.380 -0.227 2.656"]}, "run_times": ["search by a learned potential (OrbMol-v2) plus a model of solvation, 2 runs (15 to 23 atoms): 381 to 1,024 s each on 16 vCPUs (AMD EPYC, Intel Xeon).", "convergence of saddles, with the descents to their ends, by B3LYP-D4 in C-PCM water, in PySCF, 3 runs (23 atoms): 465 to 762 s each on 8 vCPUs (AMD EPYC).", "relaxation of the lowest candidates by B3LYP-D4 in C-PCM water, in PySCF, 4 runs (23 atoms): 41 to 698 s each on 8 vCPUs (AMD EPYC, Intel Xeon).", "vibrations by B3LYP-D4 in C-PCM water, in PySCF, 6 runs (23 atoms): 391 to 763 s each on 16 vCPUs (AMD EPYC, Intel Xeon).", "search by a learned potential (OrbMol-v2) plus a model of solvation, 4 runs (3 to 9 atoms): 10 to 168 s each on 4 vCPUs (AMD EPYC).", "relaxation of the lowest candidates by B3LYP-D4 in C-PCM water, in PySCF, 5 runs (3 to 15 atoms): 14 to 128 s each on 4 vCPUs (AMD EPYC).", "vibrations by B3LYP-D4 in C-PCM water, in PySCF, 5 runs (3 to 15 atoms): 7 to 336 s each on 4 vCPUs (AMD EPYC).", "def2-TZVPD single points in PySCF, in four functionals in SMD water, and in ωB97M-V also in C-PCM and a vacuum, 11 runs (3 to 23 atoms): 18 to 850 s each on 4 vCPUs (AMD EPYC, Intel Xeon)."]}